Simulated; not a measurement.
{"material": "amorphous Y₀.₉Hf₀.₁O₁.₅₅ on GaN", "family": "amorphous insulators on GaN and silicon carbide", "design": {"channel": "GaN", "host": "Y", "guest": "Hf", "share": 0.1, "nitrogen": 0}, "what": "one cell of amorphous Y₀.₉Hf₀.₁O₁.₅₅", "formula": "Hf4Y36O62", "method": "Quenched from the melt with the learned potential PET-MAD, which also gave the vibrations, and relaxed with its cell in r²SCAN (our DFT code). The gap with vibrations is from one snapshot, so its difference from the gap at rest is noisy. A gap is at Γ. It passes over one filled level for every 20 anions, and up to as many empty ones that are spread over fewer than ten atoms. The optical permittivity is from r²SCAN in VASP.", "check_against_measurements": {"summary": "Barriers for holes were compared with 18 photoemission values from three groups, mostly of simple oxides on GaN. A change of insulator within one group's values was 0.63 eV off, against 1.03 eV for predicting no change, but among the metal oxides alone it was hardly better than predicting no change. Barriers for electrons failed the same check (1.6 eV off, no better than no change), and oxynitrides, the interface's own dipole and the other properties are unchecked.", "properties": {"barrier for holes": {"bar": "missed, with an error in a change of 0.63 eV, where 0.5 was allowed and predicting no change gives 1.03", "least_change_taken_as_resolved": "0.65 eV"}}, "failed": {"barrier for electrons": "an error in a change of 1.63 eV, against a bar of 0.50 and 1.60 for predicting no change"}}, "known_limit": "Against 12 measured cases on GaN and SiC, ten of this method's conduction edges were within about 0.8 eV, as often high as low. MgO's was about 3 eV too low, and that of an oxide of Al and Ti 1.5 eV too high. So a change in the barrier for electrons between insulators was no better than predicting none.", "caveats": ["By our own rule, a cell is partly crystallised if its cations' strongest Bragg peak is over half a perfect crystal's. Glassy ones have 0.15 to 0.4 of it, and some lie between.", "The hybrid's gaps of these glasses can miss those of real films by about 2 eV either way. Silica's is 9.9 eV against a measured 8.9 (Afanas'ev and Stesmans, 2000), and MgO's barriers on GaN are 2.3 eV for holes and 0.1 for electrons, against a measured 1.2 and 2.8 (Supardan and colleagues, 2019)."], "quench_ps": 14.1, "partly_crystallised": false, "density_g_cm3": 5.522, "optical_permittivity_zz": 3.861, "gap_ev": {"r2scan": 4.083, "hse06": 5.059, "dielectric_dependent_pbe0": 5.873, "dielectric_dependent_pbe0_with_vibrations": 5.558}, "cations": {"Hf": {"anions_around": 6.0, "median_bond_angstrom": 2.081}, "Y": {"anions_around": 6.417, "median_bond_angstrom": 2.312}}, "largest_force_left_ev_angstrom": 0.024, "structure_from_learned_potential": {"lattice_angstrom": [[11.387, 0.0, 0.0], [0.0, 11.387, 0.0], [0.0, 0.0, 11.387]], "sites_fractional": [["O", 0.6719, 0.5431, 0.1908], ["O", 0.9803, 0.6139, 0.8289], ["Y", 0.8161, 0.0381, 0.4706], ["O", 0.8849, 0.5851, 0.5641], ["Y", 0.8077, 0.5193, 0.7546], ["Y", 0.2761, 0.6651, 0.5079], ["O", 0.4541, 0.487, 0.1236], ["Y", 0.662, 0.2443, 0.7089], ["O", 0.0058, 0.868, 0.7891], ["O", 0.6797, 0.8917, 0.5056], ["Y", 0.8646, 0.0135, 0.8587], ["O", 0.2825, 0.4983, 0.8642], ["Y", 0.6508, 0.7229, 0.909], ["O", 0.4877, 0.3001, 0.6574], ["O", 0.4295, 0.002, 0.2801], ["Y", 0.1078, 0.5151, 0.9603], ["Y", 0.7573, 0.133, 0.1444], ["Y", 0.5217, 0.6073, 0.2798], ["O", 0.5706, 0.2113, 0.135], ["Y", 0.296, 0.4025, 0.214], ["O", 0.44, 0.7628, 0.5538], ["Y", 0.5568, 0.1157, 0.9592], ["Y", 0.5356, 0.1698, 0.3345], ["Hf", 0.9341, 0.2273, 0.6447], ["O", 0.7721, 0.4794, 0.9467], ["O", 0.6654, 0.4472, 0.646], ["O", 0.3804, 0.5101, 0.6404], ["O", 0.2507, 0.0268, 0.7856], ["O", 0.2263, 0.544, 0.1088], ["O", 0.792, 0.322, 0.1364], ["Y", 0.3779, 0.6155, 0.9925], ["O", 0.8717, 0.7204, 0.3097], ["O", 0.5187, 0.5614, 0.8556], ["Y", 0.5475, 0.6119, 0.6368], ["O", 0.9144, 0.9293, 0.0403], ["O", 0.888, 0.4422, 0.3307], ["O", 0.0226, 0.656, 0.1053], ["O", 0.9089, 0.9682, 0.2832], ["O", 0.0113, 0.1273, 0.7774], ["O", 0.7153, 0.1078, 0.3279], ["Y", 0.9872, 0.3032, 0.2205], ["Y", 0.1829, 0.4117, 0.6975], ["Y", 0.9791, 0.7653, 0.9562], ["Hf", 0.4343, 0.4035, 0.7993], ["O", 0.1361, 0.5727, 0.5988], ["O", 0.3624, 0.5321, 0.3776], ["O", 0.1293, 0.3757, 0.3301], ["Y", 0.5, 0.9022, 0.4336], ["O", 0.1293, 0.8721, 0.2154], ["Y", 0.1105, 0.9842, 0.652], ["Y", 0.1649, 0.2008, 0.4422], ["O", 0.5737, 0.3477, 0.3898], ["O", 0.5534, 0.3096, 0.8917], ["O", 0.8375, 0.3241, 0.7608], ["O", 0.5138, 0.071, 0.5208], ["O", 0.0368, 0.3461, 0.5728], ["O", 0.9559, 0.1634, 0.0806], ["O", 0.147, 0.8119, 0.5533], ["Y", 0.732, 0.4188, 0.4554], ["Y", 0.7709, 0.723, 0.4719], ["O", 0.4686, 0.7905, 0.9575], ["O", 0.5336, 0.0803, 0.7706], ["O", 0.2477, 0.268, 0.0784], ["Hf", 0.1837, 0.7036, 0.1764], ["O", 0.2679, 0.2951, 0.5691], ["O", 0.198, 0.7456, 0.9819], ["Y", 0.8827, 0.3135, 0.952], ["O", 0.9131, 0.8466, 0.5331], ["Y", 0.0326, 0.502, 0.4408], ["Y", 0.2878, 0.9096, 0.9281], ["O", 0.781, 0.0684, 0.6793], ["Y", 0.2939, 0.112, 0.1762], ["O", 0.3457, 0.2442, 0.3269], ["O", 0.752, 0.156, 0.9351], ["O", 0.2438, 0.0565, 0.5371], ["O", 0.3659, 0.7276, 0.1817], ["Y", 0.0085, 0.7164, 0.6591], ["O", 0.6251, 0.5937, 0.4559], ["O", 0.999, 0.1024, 0.5269], ["Y", 0.4889, 0.8819, 0.1403], ["O", 0.7902, 0.2458, 0.5378], ["Y", 0.03, 0.8297, 0.3815], ["O", 0.1117, 0.1292, 0.2635], ["O", 0.9934, 0.4213, 0.0793], ["O", 0.7946, 0.7178, 0.0387], ["O", 0.6984, 0.6923, 0.7219], ["O", 0.4012, 0.0231, 0.0318], ["Y", 0.6198, 0.3974, 0.0685], ["Y", 0.8547, 0.5524, 0.1521], ["Y", 0.3729, 0.1355, 0.6587], ["Y", 0.6363, 0.9431, 0.6887], ["O", 0.5999, 0.7956, 0.2802], ["Hf", 0.0316, 0.0127, 0.15], ["O", 0.1663, 0.0277, 0.0306], ["O", 0.7143, 0.8946, 0.8508], ["O", 0.1368, 0.6629, 0.3497], ["O", 0.0692, 0.3534, 0.8556], ["Y", 0.7794, 0.8436, 0.1833], ["Y", 0.4153, 0.3834, 0.4909], ["O", 0.3065, 0.2742, 0.8023], ["Y", 0.1716, 0.1923, 0.9087], ["O", 0.6546, 0.9699, 0.0942]]}, "structure_after_r2scan": {"lattice_angstrom": [[11.556, 0.103, 0.1], [0.103, 11.535, 0.079], [0.1, 0.079, 11.072]], "sites_fractional": [["O", 0.6782, 0.5206, 0.2193], ["O", 0.9755, 0.6189, 0.8372], ["Y", 0.8202, 0.0319, 0.4688], ["O", 0.8942, 0.5885, 0.5711], ["Y", 0.8081, 0.5187, 0.7496], ["Y", 0.2748, 0.6621, 0.5062], ["O", 0.4616, 0.4937, 0.1197], ["Y", 0.6628, 0.2541, 0.7085], ["O", 0.0074, 0.8716, 0.7927], ["O", 0.6798, 0.8889, 0.5067], ["Y", 0.8634, 0.0149, 0.8543], ["O", 0.2808, 0.4984, 0.8649], ["Y", 0.6543, 0.728, 0.9046], ["O", 0.4877, 0.3018, 0.6575], ["O", 0.4289, 0.9995, 0.2814], ["Y", 0.1062, 0.5176, 0.962], ["Y", 0.7618, 0.1284, 0.1424], ["Y", 0.5215, 0.6081, 0.2805], ["O", 0.5764, 0.2122, 0.1401], ["Y", 0.3004, 0.4013, 0.2095], ["O", 0.4363, 0.7539, 0.5463], ["Y", 0.5555, 0.1205, 0.9652], ["Y", 0.5348, 0.1612, 0.3375], ["Hf", 0.931, 0.2282, 0.6351], ["O", 0.7699, 0.4791, 0.9533], ["O", 0.6683, 0.4464, 0.6403], ["O", 0.379, 0.5074, 0.6379], ["O", 0.2471, 0.0321, 0.7868], ["O", 0.2293, 0.5452, 0.1079], ["O", 0.7968, 0.3112, 0.145], ["Y", 0.3781, 0.6187, 0.9862], ["O", 0.8657, 0.7235, 0.3155], ["O", 0.5138, 0.5619, 0.8464], ["Y", 0.5434, 0.6071, 0.639], ["O", 0.9087, 0.9366, 0.0449], ["O", 0.8959, 0.4457, 0.3291], ["O", 0.0243, 0.6548, 0.1079], ["O", 0.9118, 0.9696, 0.2887], ["O", 0.0065, 0.1302, 0.7756], ["O", 0.7052, 0.0792, 0.3245], ["Y", 0.9915, 0.3044, 0.2203], ["Y", 0.1837, 0.4093, 0.6984], ["Y", 0.9752, 0.77, 0.963], ["Hf", 0.4304, 0.4014, 0.802], ["O", 0.1369, 0.5712, 0.602], ["O", 0.3639, 0.5311, 0.3734], ["O", 0.1343, 0.377, 0.3258], ["Y", 0.503, 0.8955, 0.433], ["O", 0.1235, 0.8687, 0.2117], ["Y", 0.1114, 0.9861, 0.6503], ["Y", 0.1649, 0.205, 0.444], ["O", 0.5715, 0.3368, 0.3895], ["O", 0.554, 0.3143, 0.8954], ["O", 0.8388, 0.3271, 0.7566], ["O", 0.5112, 0.0603, 0.528], ["O", 0.0419, 0.3418, 0.5689], ["O", 0.9657, 0.1663, 0.0729], ["O", 0.1463, 0.8117, 0.5536], ["Y", 0.7259, 0.4217, 0.4325], ["Y", 0.7704, 0.72, 0.4902], ["O", 0.472, 0.7914, 0.9503], ["O", 0.5333, 0.0906, 0.7747], ["O", 0.2458, 0.2673, 0.08], ["Hf", 0.1855, 0.7038, 0.174], ["O", 0.2709, 0.2941, 0.5698], ["O", 0.1999, 0.7489, 0.979], ["Y", 0.8854, 0.3134, 0.9508], ["O", 0.9104, 0.8469, 0.5394], ["Y", 0.0356, 0.5023, 0.4405], ["Y", 0.2874, 0.9123, 0.9279], ["O", 0.7782, 0.0767, 0.6749], ["Y", 0.2922, 0.1105, 0.181], ["O", 0.3471, 0.2415, 0.3261], ["O", 0.7525, 0.1584, 0.9346], ["O", 0.2448, 0.0613, 0.538], ["O", 0.3634, 0.7306, 0.1792], ["Y", 0.0118, 0.7181, 0.6645], ["O", 0.6264, 0.5959, 0.4551], ["O", 1.0, 0.1008, 0.5231], ["Y", 0.4874, 0.8823, 0.1348], ["O", 0.7947, 0.2506, 0.5228], ["Y", 0.024, 0.8234, 0.3811], ["O", 0.1104, 0.1282, 0.2654], ["O", 0.9878, 0.4248, 0.0781], ["O", 0.7897, 0.722, 0.0456], ["O", 0.6993, 0.6849, 0.7145], ["O", 0.3995, 0.0255, 0.0302], ["Y", 0.6255, 0.3941, 0.0764], ["Y", 0.8531, 0.5554, 0.1534], ["Y", 0.3717, 0.138, 0.6617], ["Y", 0.6332, 0.9588, 0.6858], ["O", 0.5957, 0.7925, 0.273], ["Hf", 0.0323, 0.0153, 0.1516], ["O", 0.1693, 0.0276, 0.0336], ["O", 0.7204, 0.8914, 0.8414], ["O", 0.1359, 0.6608, 0.351], ["O", 0.0696, 0.3554, 0.8567], ["Y", 0.7731, 0.8505, 0.1914], ["Y", 0.4145, 0.3814, 0.4882], ["O", 0.3062, 0.2745, 0.8076], ["Y", 0.1665, 0.1915, 0.9115], ["O", 0.6494, 0.9721, 0.0886]]}, "run_times": ["r²SCAN and HSE06 on the channel's crystal in our DFT code (4 atoms): 11 s on 16 vCPUs (Intel Xeon).", "melt, quench and vibrations of the glass with PET-MAD, 6 runs (102 atoms): 1,525 to 1,653 s each on 4 vCPUs (AMD EPYC).", "r²SCAN relaxation of the glass in our DFT code, 6 runs (102 atoms): 103 to 610 s each on 16 vCPUs (AMD EPYC, Intel Xeon).", "levels of the glass in our DFT code, once with HSE06 and twice with dielectric-dependent PBE0, 6 runs (102 atoms): 237 to 523 s each on 16 vCPUs (AMD EPYC).", "melt and quench of the insulator on the channel with PET-MAD, 10 runs (279 atoms): 675 to 1,800 s each on 16 vCPUs (AMD EPYC, Intel Xeon).", "r²SCAN relaxation of the stack in our DFT code, 10 runs (369 atoms): 361 to 795 s each on 16 vCPUs (AMD EPYC, Intel Xeon)."]}